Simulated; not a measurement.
{"material": "amorphous SiO₂/largely crystalline HfO₂ with an oxide layer of 50% Pr and 50% Ti, at 3.6×10¹⁴ cations/cm²", "family": "thinner and thicker dipole layers between amorphous silica and largely crystalline hafnia", "design": {"dopant": "Pr", "codopant": "Ti", "share": 50, "cations": 4}, "added_cations_1e14_per_cm2": {"Pr": 1.81, "Ti": 1.81}, "method": "Learned potentials made this structure. NEP89 quenched the two films, and PET-MAD relaxed them, and then, with every mass set to 25 u, melted the middle of the stack at 5000 K, held it at 3200 K for 4.5 ps, cooled it to 1400 K in 9 ps and then to 100 K, and relaxed it. r²SCAN in our DFT code at 500 eV (PAW, Γ point, dipole correction) then relaxed it for up to 12 steps, towards 0.12 eV/Å. Atoms tagged 0 stayed where the potentials put them, and those tagged 2 moved as one body. The undoped stacks' and crystalline oxides' values were calculated beforehand in our DFT code, with the same PAW files. A threshold shift is the vacuum step of a blank, which is the same stack with a layer of HfO₂, less this stack's. The learned potential is poor for open 4f shells, so it melted La in place of Pr, and only the DFT relaxation tells the two apart. There Pr is trivalent, with its 4f electrons held in the core, so their levels are left out of the gap. The blank's layer has as many cations as this one. What HSE06 adds to the blank is taken from a blank with eight. No cell was tested for whether bonds still join the silica to the hafnia.", "check_against_measurements": "At this dose the method failed its check. With La, Al and Y, mean shifts from the blank were 0.165 V off, where predicting no shift gives 0.166, though the three came out in the measured order. From the stack with no layer, which wasn't the check's zero, they were 0.05 V off. The measured values were interpolated or scaled from other doses, and the other elements and quantities are unchecked at this one. No measured shift was compared for Pr. Measured with Ti alone, in other stacks: about +0.25 V for 1 nm of its oxide (Maeng et al., Applied Physics Letters 96, 082905, 2010).", "limits": "There is no silicon channel, gate metal or fixed charge, and the layer was put at the interface by hand. The potentials have no explicit long-range electrostatics. PET-MAD's energies favour large dipoles more than r²SCAN's do, so it probably exaggerates differences between layers. The slab's free faces can set its gap. The melt's height is fixed by an assumed volume for each oxide, which the added thickness mostly repeats.", "note": "This is one small glass. Its step scatters from glass to glass by 0.6 to 1.2 V, depending on the layer, so only the mean of many is a prediction. A state's shares are as our DFT code divides it among the atoms, and another division would give other shares.", "caution": "Some of these results are doubtful; see the notes after them.", "zero_of_the_shifts": "The blank only adds HfO₂ to HfO₂, which should shift nothing, yet its vacuum step lies 0.21 ± 0.05 V from that of the stack with no layer, for an unknown cause. So the zero of these shifts is unsure by about that much, and those from the blank were mostly more negative than the measured ones.", "threshold_shift_of_all_cells_V": {"mean": -0.266, "standard_error": 0.067, "cells": 128, "mean_from_the_stack_with_no_layer": -0.053}, "r2SCAN": {"vacuum_step_hafnia_less_silica_eV": -1.15, "slab_gap_eV": 2.831, "highest_filled_state_shares": {"O": 0.95, "Si": 0.0, "Hf": 0.03, "Pr": 0.02, "Ti": 0.0}, "lowest_empty_state_shares": {"O": 0.21, "Si": 0.0, "Hf": 0.07, "Pr": 0.0, "Ti": 0.72}, "threshold_shift_V": -0.744, "largest_force_left_eV_per_angstrom": 0.093, "dopants": {"Pr": {"effective_coordination_number": 5.73, "oxygen_bond_angstrom": 2.439, "share_of_its_oxygens_on_Si": 0.17, "share_of_its_oxygens_on_Hf": 0.83}, "Ti": {"effective_coordination_number": 4.88, "oxygen_bond_angstrom": 1.908, "share_of_its_oxygens_on_Si": 0.27, "share_of_its_oxygens_on_Hf": 0.73}}, "Si_O_Si_bridges": 45, "oxygens_on_one_Si": 6, "O_O_bonds": 0}, "structure_from_the_learned_potentials": {"cell_angstrom": [10.5, 10.5, 28.0], "elements": "O O O Si O Si O Si O O O Si Si O Si O Si O O Si O O O Si Si O O O Si Si O Si O Si O Si O Si O Si O O Si O Si O O O O Si O O O O O O O O O O Si O Si O Si O O O O O Si O O O O O Hf O Hf Hf Hf Hf O O O O Hf O O Hf O O Hf O O Hf O O Hf O O O Hf O O O O Hf O Hf Hf O O O Hf O Hf O Hf O Hf O O Hf O O O O O O O O O O Hf Hf O Hf O Hf O O Hf O O Pr O O Ti Ti O Pr O O O", "tags": "00010110010111000001011011011100011010101001101101001010110000110101000111112111221121212222221222112111212122122211121211122221211211212212211211111111111", "positions_angstrom": [[5.747, 2.725, 7.758], [1.735, 3.892, 5.789], [0.318, 4.396, 7.936], [6.512, 2.811, 9.184], [6.294, 5.914, 7.618], [4.743, 1.786, 11.529], [1.89, 3.976, 10.179], [0.259, 4.372, 6.308], [9.318, 0.576, 5.528], [8.525, 6.542, 12.219], [5.131, 6.697, 5.522], [1.101, 8.363, 12.248], [0.84, 4.955, 9.41], [0.66, 2.406, 11.79], [8.843, 1.992, 6.188], [10.344, 5.91, 5.905], [7.461, 5.685, 8.72], [9.013, 8.357, 6.167], [1.593, 8.544, 7.892], [6.244, 9.508, 11.211], [6.5, 4.325, 5.567], [5.815, 9.12, 9.704], [2.662, 8.603, 12.679], [5.953, 2.95, 6.169], [1.756, 7.953, 9.411], [3.724, 7.969, 16.958], [3.918, 0.04, 8.754], [10.124, 5.256, 10.487], [9.933, 5.758, 12.046], [4.346, 8.987, 9.04], [9.634, 3.344, 5.698], [9.035, 6.769, 6.369], [1.346, 0.962, 8.56], [2.107, 3.115, 11.573], [3.161, 1.885, 11.269], [6.416, 5.857, 5.989], [0.812, 8.497, 10.618], [2.049, 9.017, 6.409], [5.412, 2.749, 10.386], [10.226, 0.905, 8.591], [7.051, 6.427, 10.094], [4.352, 7.884, 7.861], [3.193, 3.701, 6.517], [1.59, 6.366, 9.183], [6.985, 6.617, 11.713], [0.735, 9.336, 5.552], [3.226, 8.344, 10.0], [5.103, 9.734, 15.154], [9.304, 1.963, 7.757], [8.383, 1.065, 10.819], [8.743, 6.346, 7.942], [9.842, 10.011, 7.864], [2.554, 3.87, 12.92], [4.4, 3.028, 5.604], [0.289, 9.504, 13.081], [3.531, 5.275, 6.998], [6.134, 5.472, 12.47], [5.36, 1.693, 16.484], [7.236, 1.981, 5.853], [2.794, 10.474, 6.516], [9.833, 9.723, 6.264], [7.792, 6.409, 5.414], [9.938, 2.746, 12.766], [5.193, 2.384, 12.972], [3.943, 6.858, 6.624], [9.804, 0.817, 10.135], [7.516, 4.09, 9.037], [0.578, 6.806, 12.541], [2.828, 7.73, 5.811], [3.059, 2.506, 7.64], [2.815, 0.906, 7.869], [7.697, 10.211, 11.397], [2.075, 8.209, 18.928], [7.755, 2.387, 16.85], [2.421, 1.015, 14.334], [0.869, 0.198, 16.97], [0.398, 5.616, 22.156], [4.553, 4.5, 15.031], [0.424, 0.111, 14.723], [8.973, 9.193, 17.219], [2.149, 8.28, 21.051], [7.397, 5.617, 22.156], [10.177, 1.975, 14.173], [5.795, 2.857, 18.852], [7.398, 6.869, 20.572], [7.53, 7.794, 16.859], [9.147, 8.28, 21.054], [5.346, 5.505, 18.031], [7.395, 4.145, 20.768], [5.644, 3.029, 21.058], [0.396, 9.395, 20.768], [9.146, 4.469, 22.583], [7.398, 0.364, 22.162], [7.395, 1.618, 20.58], [7.149, 10.261, 17.041], [0.397, 0.363, 22.162], [5.652, 9.717, 22.583], [2.147, 4.466, 22.585], [0.347, 1.595, 18.371], [3.406, 10.424, 17.537], [7.4, 9.398, 20.764], [9.34, 5.538, 18.346], [7.288, 6.534, 18.29], [9.16, 0.285, 18.523], [5.642, 1.661, 22.534], [6.333, 8.107, 12.033], [2.145, 6.909, 22.523], [0.412, 6.783, 18.509], [5.647, 6.912, 22.525], [3.896, 5.616, 22.154], [9.06, 3.866, 17.258], [3.894, 4.143, 20.765], [9.145, 9.715, 22.586], [9.148, 1.659, 22.534], [5.265, 9.421, 17.312], [9.091, 8.01, 18.97], [5.696, 3.767, 16.703], [2.144, 1.656, 22.536], [3.418, 9.811, 14.088], [5.644, 4.471, 22.58], [4.036, 1.746, 18.352], [6.847, 3.48, 14.71], [2.013, 9.137, 15.276], [2.145, 3.026, 21.06], [0.397, 6.868, 20.57], [3.897, 6.869, 20.57], [2.149, 9.714, 22.581], [8.569, 2.116, 12.064], [9.149, 6.91, 22.528], [9.138, 10.098, 15.382], [3.678, 3.352, 17.146], [0.397, 1.616, 20.578], [2.039, 5.701, 18.101], [5.63, 7.983, 18.836], [9.145, 3.028, 21.059], [3.774, 6.622, 18.446], [3.894, 1.617, 20.578], [5.65, 8.28, 21.051], [0.312, 2.997, 16.826], [3.899, 0.364, 22.161], [3.902, 9.396, 20.767], [9.16, 2.821, 18.95], [7.279, 1.26, 18.496], [0.397, 4.143, 20.768], [7.414, 1.549, 9.621], [6.984, 0.991, 14.985], [9.858, 4.38, 12.961], [5.53, 0.265, 18.845], [2.076, 9.119, 17.167], [5.617, 4.104, 13.624], [5.147, 0.158, 11.735], [2.408, 3.266, 15.205], [0.314, 8.105, 16.998], [2.126, 2.285, 18.963], [7.412, 4.993, 16.882]]}, "structure_after_r2SCAN": {"cell_angstrom": [10.5, 10.5, 28.0], "elements": "O O O Si O Si O Si O O O Si Si O Si O Si O O Si O O O Si Si O O O Si Si O Si O Si O Si O Si O Si O O Si O Si O O O O Si O O O O O O O O O O Si O Si O Si O O O O O Si O O O O O Hf O Hf Hf Hf Hf O O O O Hf O O Hf O O Hf O O Hf O O Hf O O O Hf O O O O Hf O Hf Hf O O O Hf O Hf O Hf O Hf O O Hf O O O O O O O O O O Hf Hf O Hf O Hf O O Hf O O Pr O O Ti Ti O Pr O O O", "tags": "00010110010111000001011011011100011010101001101101001010110000110101000111112111221121212222221222112111212122122211121211122221211211212212211211111111111", "positions_angstrom": [[5.747, 2.725, 7.758], [1.735, 3.892, 5.789], [0.318, 4.396, 7.936], [6.506, 2.815, 9.172], [6.294, 5.914, 7.618], [4.646, 1.728, 11.407], [1.841, 3.975, 10.07], [0.259, 4.372, 6.308], [9.318, 0.576, 5.528], [8.287, 6.403, 12.224], [5.131, 6.697, 5.522], [0.83, 8.519, 12.106], [0.788, 4.998, 9.386], [0.668, 2.527, 11.812], [8.843, 1.992, 6.188], [10.344, 5.91, 5.905], [7.461, 5.685, 8.72], [9.013, 8.357, 6.167], [1.593, 8.544, 7.892], [6.217, 9.518, 11.159], [6.5, 4.325, 5.567], [5.831, 9.118, 9.642], [2.379, 8.787, 12.513], [5.953, 2.95, 6.169], [1.731, 7.975, 9.401], [3.23, 8.159, 16.648], [3.918, 0.04, 8.754], [10.05, 5.299, 10.443], [9.777, 5.837, 11.979], [4.336, 8.984, 9.036], [9.634, 3.344, 5.698], [9.035, 6.769, 6.369], [1.346, 0.962, 8.56], [2.127, 3.109, 11.415], [3.068, 1.809, 11.059], [6.416, 5.857, 5.989], [0.67, 8.567, 10.465], [2.049, 9.017, 6.409], [5.389, 2.739, 10.354], [10.226, 0.905, 8.591], [6.989, 6.45, 10.049], [4.352, 7.884, 7.861], [3.193, 3.701, 6.517], [1.574, 6.386, 9.202], [6.778, 6.598, 11.658], [0.735, 9.336, 5.552], [3.201, 8.356, 9.995], [4.71, 9.965, 14.881], [9.304, 1.963, 7.757], [8.342, 1.098, 10.758], [8.743, 6.346, 7.942], [9.842, 10.011, 7.864], [2.818, 3.921, 12.63], [4.4, 3.028, 5.604], [-0.055, 9.658, 12.841], [3.531, 5.275, 6.998], [5.726, 5.542, 12.263], [4.806, 1.96, 16.209], [7.236, 1.981, 5.853], [2.794, 10.474, 6.516], [9.833, 9.723, 6.264], [7.792, 6.409, 5.414], [9.844, 2.872, 12.648], [4.966, 2.288, 12.878], [3.943, 6.858, 6.624], [9.789, 0.833, 10.131], [7.516, 4.09, 9.037], [0.336, 6.966, 12.46], [2.828, 7.73, 5.811], [3.059, 2.506, 7.64], [2.815, 0.906, 7.869], [7.634, 10.286, 11.4], [1.541, 8.425, 18.608], [7.235, 2.657, 16.509], [2.02, 1.245, 14.158], [0.416, 0.454, 16.666], [-0.161, 5.816, 21.826], [3.946, 4.782, 14.808], [-0.004, 0.23, 14.541], [8.393, 9.434, 16.891], [1.59, 8.48, 20.721], [6.838, 5.816, 21.826], [9.934, 2.147, 14.07], [5.25, 3.075, 18.543], [6.839, 7.068, 20.242], [6.817, 8.107, 16.594], [8.588, 8.479, 20.724], [4.802, 5.722, 17.749], [6.836, 4.344, 20.438], [5.085, 3.229, 20.728], [-0.163, 9.595, 20.438], [8.587, 4.668, 22.253], [6.84, 0.564, 21.832], [6.836, 1.818, 20.25], [6.646, 10.553, 16.708], [-0.162, 0.563, 21.832], [5.093, 9.917, 22.253], [1.588, 4.666, 22.256], [-0.188, 1.84, 18.041], [2.94, 10.607, 17.206], [6.841, 9.597, 20.435], [8.804, 5.792, 18.019], [6.724, 6.766, 17.995], [8.64, 0.52, 18.164], [5.083, 1.86, 22.204], [6.271, 8.132, 11.987], [1.586, 7.108, 22.194], [-0.142, 7.045, 18.168], [5.088, 7.111, 22.196], [3.337, 5.816, 21.824], [8.531, 4.13, 16.936], [3.335, 4.343, 20.436], [8.586, 9.915, 22.256], [8.59, 1.858, 22.204], [4.848, 9.577, 17.013], [8.51, 8.237, 18.619], [5.148, 4.024, 16.39], [1.585, 1.856, 22.207], [3.026, 10.072, 13.879], [5.085, 4.67, 22.25], [3.517, 1.933, 18.034], [6.163, 3.739, 14.461], [1.586, 9.328, 15.001], [1.586, 3.226, 20.731], [-0.162, 7.068, 20.241], [3.338, 7.069, 20.24], [1.59, 9.914, 22.251], [8.511, 2.282, 11.876], [8.59, 7.109, 22.198], [8.637, 10.328, 15.05], [3.105, 3.572, 16.888], [-0.162, 1.816, 20.249], [1.465, 5.946, 17.769], [5.065, 8.174, 18.568], [8.586, 3.228, 20.73], [3.22, 6.815, 18.133], [3.335, 1.817, 20.249], [5.091, 8.48, 20.722], [-0.188, 3.294, 16.548], [3.34, 0.563, 21.831], [3.343, 9.596, 20.437], [8.599, 3.058, 18.614], [6.755, 1.525, 18.159], [-0.162, 4.343, 20.439], [7.382, 1.516, 9.532], [6.449, 1.288, 14.682], [9.866, 4.488, 12.926], [5.038, 0.462, 18.514], [1.628, 9.328, 16.881], [4.877, 4.254, 13.335], [5.067, 0.128, 11.607], [1.873, 3.463, 15.002], [-0.227, 8.39, 16.669], [1.59, 2.457, 18.641], [6.866, 5.251, 16.591]]}, "notes_on_the_results": {"known_limit": "Where our DFT code holds a lanthanide's 4f shell in the core, it uses pslibrary's PAW files with an added f projector. That projector was set by agreement with VASP, so a repeat in VASP isn't wholly independent. "}, "run_times": ["melt and quench of 2 cells with the learned potential PET-MAD, 64 runs (155 atoms): 2,982 to 7,378 s each on 4 vCPUs (AMD EPYC, Intel Xeon).", "r²SCAN relaxation in our DFT code, 128 runs (155 atoms): 131 to 1,157 s each on 16 vCPUs (AMD EPYC, Intel Xeon).", "HSE06 single point in our DFT code, 4 runs (155 atoms): 582 to 663 s each on 16 vCPUs (AMD EPYC)."]}